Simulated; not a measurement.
{"formula": "TlBaPuCl6", "space_group": "Cc", "property": "relaxed structure and formation energy", "method": {"name": "r²SCAN+U (U = 1 eV on Pu)", "program": "dft", "known_error": "On 18 oxides and halides of Np and Pu in our tests, each left out of the fit of its elements' energies, it missed measured formation enthalpies by 0.04 eV per atom on average, but, partly against estimated enthalpies, it put some halides 0.05 to 0.27 too low."}, "notes": ["A learned potential took the relaxation's first steps, and DFT finished it. No distortion of lower symmetry was looked for, except any that an order of spins or orbitals brings, so the crystal may be unstable against one.", "The values with spin–orbit coupling rest on a further run, with no atom moved and the spins started along c. All the others leave it out.", "The hull is built from a list of measured and predicted phases of these elements, in the same method. Most of those were relaxed by a learned potential and then loosely by DFT, which in a few left the potential's cell as it was.", "The energies of the metals with a U, and of O₂, F₂ and Cl₂, each have a shift that is fitted to measured formation enthalpies.", "The density takes Pu's mass number as 244.", "A label such as Cl1 counts that element's sites, in the structure's order.", "The formation energy is relative to hcp Tl, bcc Ba, Pu's fitted energy and Cl₂'s fitted energy.", "Our list of phases has no other structure of this formula, so none was compared.", "The moments on plutonium are the spins alone, without the orbital moment, which opposes the spin and is usually as large or larger. The real moments on plutonium, and their order, may be quite different, or they may vanish. With five 5f electrons plutonium's real moment is about 1 μB at most, and with six it is zero, so a larger spin here doesn't mean a larger real moment.", "Plutonium has no stable isotope, so this crystal is radioactive.", "The formation energy isn't corrected for spin–orbit coupling.", "In our tests on NpO₂ and PuO₂, the gap in r²SCAN+U was 0.9 to 1.4 eV too narrow (against the measured gaps in McCleskey et al., J. Appl. Phys. 113, 013515, 2013).", "With spin–orbit coupling a gap in r²SCAN+U is usually too narrow, so it needn't be nearer the real one than the gap without.", "r²SCAN+U can choose the wrong magnetic order, or give one to a crystal that really has none."], "caution": "Some of these results are doubtful; see the notes after them.", "structure": {"cell": {"a": 7.669, "b": 13.329, "c": 10.501, "beta": 90.01}, "sites": [["Tl", "4a", 0, 0.0001, 0], ["Ba", "4a", 0.0001, 0.3339, 0.7152], ["Pu", "4a", 0.4991, 0.1676, 0.6539], ["Cl", "4a", 0.077, 0.4919, 0.9999], ["Cl", "4a", 0.1981, 0.2151, 0.996], ["Cl", "4a", 0.2177, 0.2067, 0.5021], ["Cl", "4a", 0.2766, 0.0235, 0.7499], ["Cl", "4a", 0.3217, 0.3717, 0.2525], ["Cl", "4a", 0.3994, 0.3496, 0.7506]], "relaxed_in": "r²SCAN+U (U = 1 eV on Pu)", "before_relaxation": {"source": "a calculated one from the Alexandria database", "space_group": "P-31c", "cell": {"a": 7.789, "c": 12.825}, "sites": [["Tl", "2b", 0, 0, 0], ["Ba", "2c", "1/3", "2/3", 0.25], ["Pu", "2d", "2/3", "1/3", 0.25], ["Cl", "12i", 0.035, 0.3773, 0.6335]]}}, "values": {"formation_energy_eV_per_atom": -2.295, "energy_above_hull_meV_per_atom": 59, "band_gap_eV": 1.95, "gap_is_direct": false, "least_direct_gap_eV": 1.97, "density_g_per_cm3": 4.94, "volume_Å3_per_atom": 29.82, "magnetic_order": "ferromagnetic", "kind_of_order_is_decided_in_this_method": false, "net_moment_μB_per_formula_unit": 5.0, "band_gap_with_spin_orbit_eV": 1.85, "dimensions_of_bonding": 3, "is_polar": true, "nearest_neighbours_Å": {"Pu–Cl": 2.73, "Ba–Cl": 3.07, "Tl–Cl": 3.22}, "neighbours": {"Tl": "9 Cl at 3.22 to 3.44 Å", "Ba": "9 Cl at 3.07 to 3.75 Å", "Pu": "6 Cl (2 at 2.73, 3 at 2.74 and 1 at 2.76 Å) [PuCl₆ octahedron, angles 79 to 108°]", "Cl1 and Cl3": "1 Pu at 2.73 to 2.74 Å, 1 Tl at 3.22 to 3.25 Å and 2 Ba (1 at 3.27 to 3.29 and 1 at 3.70 to 3.75 Å)", "Cl2": "1 Pu at 2.74 Å, 1 Tl at 3.24 Å and 2 Ba at 3.33 and 3.68 Å", "Cl4, Cl5 and Cl6": "1 Pu at 2.73 to 2.76 Å, 1 Ba at 3.07 to 3.09 Å and 2 Tl at 3.39 to 3.44 Å"}, "lowest_mixture_of_other_formulas": [{"formula": "Tl2PuCl5", "space_group": "Pnma", "share_of_atoms": 0.444, "formation_energy_eV_per_atom": -1.865, "structure_is_from": "Alexandria"}, {"formula": "BaCl2", "space_group": "Fm-3m", "share_of_atoms": 0.333, "formation_energy_eV_per_atom": -2.935, "structure_is_from": "the Materials Project"}, {"formula": "PuCl3", "space_group": "P6_3/m", "share_of_atoms": 0.222, "formation_energy_eV_per_atom": -2.461, "structure_is_from": "the Materials Project"}], "energy_above_that_mixture_meV_per_atom": 59}, "notes_on_the_results": {"notes": ["The lowest orders that were compared lie within 1 meV per magnetic atom of each other, so in this method the crystal would order only below about 10 K, if at all, unless other pairs of spins couple more strongly.", "The crystal's relaxation moved far from the starting structure.", "The crystal's structure is within 0.1 Å of space group P31c.", "The crystal's relaxation began in space group P-31c with 18 atoms in the primitive cell, and didn't keep that symmetry.", "Through its 9 Cl, Tl shares faces with 2 Tl, edges with 6 Ba and 3 Pu, and corners with 3 Pu. Through its 9 Cl, Ba shares a face with 1 Pu, edges with 6 Tl and 3 Pu, and corners with 6 Ba. Through its 6 Cl, Pu shares a face with 1 Ba, edges with 3 Tl and 3 Ba, and corners with 3 Tl.", "The BaCl₂ in the mixture lies 4 meV per atom below its usual form, which is in space group Pnma (COD 1528836).", "The magnetic order is undecided, since the lowest states are too close to rank with confidence.", "Occupations of the f shells' natural orbitals, out of 1 for each spin, with U = 1 eV on Pu: Pu, majority 1.00, 0.99 × 4, 0.08, 0.06 and minority 0.05, 0.04, 0.03, 0.02, 0.01 × 2, 0.00. These 5f orbitals are found without spin–orbit coupling, which would mix them, so the real states are combinations of them.", "The electrons with a U may settle in several states, and this is the lowest that a search found in this cell. The orbitals with a U have less symmetry than the starting structure, and the atoms were free to follow. An order of f orbitals can distort a crystal far more here than it really does.", "The band gap is indirect, from the zone-boundary point k = (0, 1, 0) to a point near k = (0.52, 0, −0.33). Both edges of the gap belong to the majority spin. The least direct gap within one spin lies at the zone-boundary point k = (0.5, 0.5, −0.5). Here k is in the reciprocal axes of the conventional cell."]}, "run_times": {"relaxation_and_ground_state": ["The learned potential PET-OMat, first guess at the structure, which DFT may not use (18 atoms): 13 s on 4 vCPUs (AMD EPYC).", "r²SCAN+U single point, 14 runs (18 atoms, spin-polarised): from 22 s (12 k-points, light settings) to 19 min (18 k-points) on 4 vCPUs, summing to 56 min.", "r²SCAN+U single point, 14 runs (spin-polarised, light settings): from 25 s (36 atoms, 8 k-points) to 5.4 min (36 atoms, 24 k-points) on 16 vCPUs, summing to 22 min.", "r²SCAN+U search for the lowest filling of the orbitals, 3 runs (18 atoms, spin-polarised, light settings): from 26 s (8 k-points) to 15 min (2×2×2 k-mesh) on 4 vCPUs, summing to 22 min.", "r²SCAN+U relaxation, 5 runs (18 atoms, spin-polarised): from 61 s (18 k-points, 2 steps) to 5.5 min (18 k-points, 6 steps) on 16 vCPUs, summing to 17 min.", "r²SCAN+U relaxation, with its SCF unconverged (18 atoms, 18 k-points, spin-polarised, 15 steps): 21 min on 16 vCPUs (Intel Xeon).", "r²SCAN+U relaxation, unconverged (18 atoms, 18 k-points, spin-polarised, 30 steps): 63 min on 16 vCPUs (Intel Xeon).", "r²SCAN+U single point with band energies, 3 runs (18 atoms, spin-polarised): from 38 s (18 k-points, bands at 15 k-points) to 9.9 min (81 k-points, bands at 40 k-points) on 16 vCPUs, summing to 17 min.", "r²SCAN+U+SOC single point with band energies, 2 runs (18 atoms, 18 k-points): 3.8 min (bands at 15 k-points) and 50 min (with a search for the band edges over many further k-points) on 16 vCPUs.", "Together these used 57 vCPU-hours."]}}